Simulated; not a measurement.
{"formula": "Tl2CdSnS4", "space_group": "I-42m", "property": "effective masses", "method": {"name": "r²SCAN+rVV10 without spin–orbit coupling or phonons, as the bare bands' conductivity masses, averaged over each edge's carriers at 300 K", "program": "The DFT code and BoltzTraP2 26.3.1", "known_error": "Without spin–orbit coupling, masses in compounds of Tl, Pb, Bi, Po or At can be far off, and in our tests on two lead chalcogenides were about four times the measured ones or more."}, "notes": ["A carrier's mass is the harmonic mean over directions.", "The distance to the next band is the least at one k-point, among the states within 0.1 eV of the edge.", "Spin–orbit coupling on its heavy atoms can change the masses markedly.", "Coordinates of k are in the reciprocal axes of the conventional cell.", "The remaining notes are on the crystal's structure and ground state.", "Without spin–orbit coupling, a narrow gap in r²SCAN+rVV10 of a compound of Sb, Te, Hg or Tl can be too wide as well as too narrow.", "With spin–orbit coupling a gap in r²SCAN+rVV10 is usually too narrow, so it needn't be nearer the real one than the gap without."], "structure": {"cell": {"a": 7.781, "c": 6.697}, "sites": [["Tl", "4c", 0, 0.5, 0], ["Cd", "2a", 0, 0, 0], ["Sn", "2b", 0, 0, 0.5], ["S", "8i", 0.1687, 0.1687, 0.2688]], "relaxed_in": "r²SCAN+rVV10", "starting_structure": "a calculated one, made by putting other elements into a structure from the Materials Project or the Crystallography Open Database and relaxing it with the learned potential PET-OMat"}, "values": {"electron_mass_mₑ": 0.47, "electron_masses_by_direction_mₑ": {"in the ab plane": 0.6, "along c": 0.33}, "electron_density_of_states_mass_mₑ": 0.48, "effective_density_of_conduction_states_at_300_K_per_cm3": 8.3e+18, "conduction_bottom_at": "zone-boundary point k = (1, 0, 0)", "distance_to_the_next_conduction_band_eV": 1.33, "hole_mass_mₑ": 0.59, "hole_masses_by_direction_mₑ": {"in the ab plane": 0.44, "along c": 1.9}, "hole_density_of_states_mass_mₑ": 0.71, "effective_density_of_valence_states_at_300_K_per_cm3": 1.5e+19, "valence_top_at": "zone-boundary point k = (1, 0, 0)", "distance_to_the_next_valence_band_eV": 1.07}, "ground_state": {"method": "r²SCAN+rVV10", "program": "dft", "energy_above_hull_meV_per_atom": 7, "magnetic_order": "none"}, "run_times": {"this_property": ["r²SCAN+rVV10 single point with band energies, 3 runs (8 atoms, 45 k-points): from 10 s (bands at 36 k-points) to 16 s (bands at 75 k-points) on 4 vCPUs (AMD EPYC), summing to 39 s.", "r²SCAN+rVV10 single point with band energies, 3 runs (8 atoms, 45 k-points): from 7 s (bands at 125 k-points) to 16 s (bands at 320 k-points) on 16 vCPUs (AMD EPYC), summing to 38 s.", "BoltzTraP2, band interpolation and Boltzmann transport (8 atoms, 2 bands, 286 irreducible k-points): 8 s on 4 vCPUs (Intel Xeon).", "Together these used 13 vCPU-minutes."]}}